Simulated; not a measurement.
{"formula": "CoRuRh2Ir4", "space_group": "P2/m", "property": "Mössbauer parameters", "of": {"nucleus": "99Ru"}, "method": {"name": "r²SCAN", "program": "dft", "known_error": "In our tests its isomer shifts missed 11 measured ones by 0.06 mm/s on average, of a range of 1.9."}, "notes": ["The parameters are for atoms at rest. Velocities are for the γ ray of 89.4 keV. The coupling is eQVzz, for the excited level's tabulated quadrupole moment Q of +231 mb (Stone, IAEA, INDC(NDS)-0833, 2021).", "The hyperfine field rests on the calculated magnetic order, leaves out its orbital and dipolar parts, which can be as large, and isn't given as a value. In our tests on two oxides, with parallel spins, it was 0.9 and 2.9 times the measured one.", "The isomer shift is against Ru metal, from the density at the nucleus by a straight line that is fitted to the measured shifts of 11 sites. Four of those are complex ions, which we calculated in salts of our own choice. We haven't compared this nucleus's calculated couplings with measured ones.", "Spin–orbit coupling is left out, which can move the gradients at and beside Ir. In our tests it moved some heavy elements' by next to nothing, and Bi's in Bi₂Se₃ by over half.", "The gradients are those of the magnetic state, whose order, uneven filling of the orbitals or slight distortion can give a site a gradient or an asymmetry that the structure's symmetry forbids.", "The remaining notes are on the crystal's structure and ground state.", "r²SCAN puts the magnetic metals Cr, Fe and Co too low in energy beside many of their compounds, so one that has been made can seem unstable, most of all where that element is among its competing phases.", "r²SCAN can give a metal moments that are too large, or that the real one lacks, and can choose the wrong order."], "structure": {"cell": {"a": 4.643, "b": 2.687, "c": 8.892, "beta": 100.09}, "sites": [["Co", "1a", 0, 0, 0], ["Ru", "1e", 0.5, 0.5, 0], ["Rh", "1f", 0, 0.5, 0.5], ["Rh", "1g", 0.5, 0, 0.5], ["Ir", "2m", 0.251, 0, 0.7553], ["Ir", "2n", 0.2466, 0.5, 0.2442]], "relaxed_in": "r²SCAN", "starting_structure": "a calculated one from the Alexandria database"}, "values": {"sites": {"Ru": {"isomer_shift_mm_per_s": -0.1, "quadrupole_coupling_mm_per_s": -0.14, "Vzz_1e21_V_per_m2": -1.79, "asymmetry": 0.7, "Vzz_axis": "at 30° to its shortest bond (to Ir)", "contact_hyperfine_field_T": null}}}, "ground_state": {"method": "r²SCAN", "program": "dft", "energy_above_hull_meV_per_atom": 45, "magnetic_order": "antiferromagnetic"}, "notes_on_the_results": {"notes": ["At Ru the calculation gives a contact hyperfine field of zero.", "By Löwdin's projections, Ru's d orbitals hold 7.25 electrons, and dxy + dx²−y² − (dxz + dyz)/2 − dz² is +0.15, with z along the axis of Vzz. These counts move charge from anions to cations, so they compare only between sites with like neighbours, and to about 0.03 electron. A positive imbalance makes Vzz more positive, but uneven p orbitals, which aren't counted, often outweigh it."]}, "run_times": {"this_property": ["r²SCAN single point with electric field gradients, 2 runs (16 atoms, spin-polarised): 1.8 min (432 k-points) and 3.1 min (816 k-points) on 16 vCPUs (AMD EPYC).", "r²SCAN single point (16 atoms, 432 k-points, spin-polarised): 2.1 min on 16 vCPUs (AMD EPYC).", "Together these used 1.9 vCPU-hours."]}}